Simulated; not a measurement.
{"formula": "Ca2CuBe2P3", "space_group": "P6_3/mmc", "property": "Bader charges", "method": {"name": "r²SCAN, with Bader's analysis of the density", "program": "our DFT code", "known_error": "In our tests on over 100 crystals, our DFT code's and VASP's mean charges of an element differed by 0.01 e in the median, and by about 0.3 e at most, in perchlorates, where our DFT code's match a calculation with all the electrons."}, "notes": ["Sites are numbered by element in the order of the structure's list, and are given only where an element's atoms differ by 0.05 e or more.", "A Bader charge is not an oxidation state: in a salt it's usually smaller, and in an alloy it also counts how the atoms share the space.", "Our own script averages the atoms' charges, and gives any maximum of the density on a bond between two like atoms of a non-metal or metalloid to those atoms.", "Electrons between the atoms, as in an electride, count as an atom's unless the density has a maximum there."], "caution": "The crystal's structure or ground state is in some doubt; see the notes after the results.", "values": {"mean_charges_e": {"Ca": 1.43, "Cu": -0.12, "Be": 1.6, "P": -1.98}, "charges_of_unlike_sites_e": {"P1": -1.3, "P2": -2.32}, "mean_basin_volumes_Å3": {"Ca": 13.0, "Cu": 15.2, "Be": 2.7, "P": 30.0}}, "structure": {"cell": {"a": 3.869, "c": 21.077}, "sites": [["Ca", "4e", 0, 0, 0.1543], ["Cu", "2c", "1/3", "2/3", 0.25], ["Be", "4f", "1/3", "2/3", 0.5381], ["P", "2d", "1/3", "2/3", 0.75], ["P", "4f", "1/3", "2/3", 0.067]], "relaxed_in": "r²SCAN", "starting_structure": "a calculated one, made by putting other elements into a structure from the Materials Project or the Crystallography Open Database and relaxing it with the learned potential PET-OMat"}, "ground_state": {"method": "r²SCAN", "program": "our DFT code", "energy_above_hull_meV_per_atom": 25, "magnetic_order": "none"}, "notes_on_the_results": {"notes": ["The remaining notes are on the crystal's structure and ground state.", "The ground state's bands, in r²SCAN, touch or overlap only slightly, and that functional can close a real gap."]}, "run_times": {"this_property": ["Our DFT code, r²SCAN single point with Bader charges (16 atoms, 507 k-points): 55 s on 4 vCPUs (Intel Xeon)."]}}